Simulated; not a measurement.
{"step": "Mo((CH3)3CN)2(N(CH3)2)2* → Mo(CH3C(CH2)(CH3)N)((CH3)3CN)(N(CH3)2)2* + H*", "covered_by": "O*, 8 in the cell, or 4.6 a nm²", "face": "Mo(110)", "about": "Part of a network of reactions for the thermal atomic layer deposition of Mo on itself. The slab was cut from the crystal at rev-vdW-DF2's lattice (a = 3.149 Å), and is 6.7 Å thick, with its lowest 50% of atoms held. In rev-vdW-DF2's tests of this slab with Cl, CO and an adatom, a finer k-mesh than the energies' moved an energy of adsorption by up to 0.03 eV (1.5%), a wider cell (where the site was the same) by 0.02 eV (0.8%), and more held layers by 0.02 eV (0.9%), where the percentages are of those energies' mean size. ", "method": "Plane-wave PAW DFT in our DFT code. rev-vdW-DF2 made the structures and vibrations, from starts that learned potentials proposed, and r²SCAN+rVV10, optB88-vdW and RPBE are single points on those structures. optB88-vdW is close kin to rev-vdW-DF2, so their agreement shows little. RPBE has no dispersion, so it binds large fragments too weakly, to the slab and to each other. A star marks what is adsorbed. Energies are electronic, with no zero-point energy unless they say so. PET-MAD ran with D3 dispersion. The slab is Mo100, with its lowest 50 atoms held, in a cell of 1.75 nm² by 25 Å, with a dipole correction. Its k-mesh is 2×2 shifted for structures and 3×3 for energies, which are extrapolated from a Gaussian smearing of 0.2 eV. Each energy had a search for lower electronic states. rev-vdW-DF2's also tested for a magnet, and the other methods have spin only where it found one. In a bond or a structure the slab's atoms are marked (s) and the layer's (l), and z is from the slab's highest atom under the layer alone. Atoms count as bonded within 1.22 times the sum of their covalent radii plus 0.1 Å, and hollows of different stacking aren't told apart. Wavenumbers are with the slab held still, so by the reduced mass the stretch of a bond to one of its atoms is too low, by up to about half where that atom is much the lighter. The layer is held still too, so the stretch of a heavy atom's bond to one of its light atoms can be several times too low. The layer's copies are spectators, and whatever the equation names is added to them. Every structure has that same count, which stay whole on the slab but are arranged anew, and its energy is taken against the layer alone, as its own search arranged it, which needn't be the lowest way. What is added can squeeze the spectators into the rest of a small cell, which can cost more than on a wide face at this coverage. Only a metal atom that is added, bare or in a complex, may bond to spectators, and not if one of its ligands is their like. Any other bond to one counts as another species, and so as another step. Whether such a layer would form, or last at a process's temperature, isn't tested here. Each reactant and product is at its lowest found, in a cell of its own with the whole layer. But Mo((CH3)3CN)2(N(CH3)2)2* was sought by landing the free molecule, so a lower form may lie behind a barrier. A path may pass through such a form, and the values still count from the given one.", "the_layer_alone_in_rev-vdW-DF2": {"copies_by_their_bonds": {"O to 3 Mo": 8}}, "search": "The learned potential PET-MAD began 18 scans and 40 guesses with the bonds half made, tried tops in 64 further arrangements of the spectators, and refined the lowest. DFT tried 3 of its lowest paths, and a lower one may exist. Moves between sites, of the spectators too, are taken to be faster than the step.", "known_errors": ["Against 15 barriers of small molecules on Ru, Rh, Ir and NiAl, derived from measurements (three are those of functionals that match molecular beams, one of them RPBE), the mean absolute error was 0.41 eV (46% of the mean size) in rev-vdW-DF2, 0.50 (55%) in r²SCAN+rVV10, 0.35 (39%) in optB88-vdW and 0.16 (18%) in RPBE. On average rev-vdW-DF2 put the 7 from the gas 0.56 eV (77%) too low, the 5 splittings on the surface 0.29 eV (31%) too low and the 3 recombinations 0.28 eV (22%) too high. In rev-vdW-DF2, 29 differences between them of over 0.2 eV (0.87 on average) were 58% off, and 86% had the right sign. So rev-vdW-DF2 missed our pass mark (0.2 eV and 25%, with differences under 50% off and 85% right in sign). RPBE met it. Trends between faces are barely tested. No measured case had a halogen, a precursor or a large ligand, or was on Mo or a silicide.", "In all 26 whole reactions that were checked against tabulated enthalpies (of metal halides, carbonyls and RuO₄), all four methods put the way from the gaseous precursor to the film too far uphill, by a mean 1.6 to 1.9 eV a molecule (47% to 57% of the mean size). Their spread doesn't show this error, and how it's shared among the steps is unknown.", "That check is of clean faces. Among spectators only two values were checked, water's binding among O on Ru and CO's barrier to burning among O on Rh (with 0.44 of a layer, against the measured 0.5), and the mean absolute error was 0.18 eV (20% of the mean size) in rev-vdW-DF2, 0.33 (37%) in r²SCAN+rVV10, 0.18 (21%) in optB88-vdW and 0.27 (30%) in RPBE. These are too few for a pass.", "A lower arrangement may exist. A fragment that is no step's reactant has seldom had such a start.", "Of 161 random states and tops on covered faces, a search twice as long from another seed found one lower by over 0.1 eV for 29 (18%), by 1.12 eV at most, and only a higher one for 25. It found one for 1 of the 2 that had none.", "In 14 random cases with no spin in the narrower cells, VASP's r²SCAN+rVV10 gave the saddles' heights over their two ends within 0.008 eV of this program's on average (1.0% of their mean size), and 0.04 eV at worst."], "outcome": "The top is a saddle that was converged on DFT's forces, with a negative curvature along its mode. DFT relaxations from its two sides gave the structures before and after it. Those could stop at 0.05 eV/Å, so either may be a shelf and no true minimum.", "top_above_the_reactants_eV": {"covered": {"rev-vdW-DF2": 1.1, "r²SCAN+rVV10": 1.13, "optB88-vdW": 1.2, "RPBE": 1.34, "range": "0.24 eV, 20% of their mean size (0.10 eV without RPBE)"}, "clean": {"rev-vdW-DF2": 0.76, "r²SCAN+rVV10": 0.8, "optB88-vdW": 0.86, "RPBE": 0.95}}, "top_above_the_free_molecule_eV": {"covered": {"rev-vdW-DF2": -2.99, "r²SCAN+rVV10": -3.59, "optB88-vdW": -2.98, "RPBE": 1.73, "range": "5.32 eV, 188% of their mean size (0.61 eV without RPBE)", "signs": "differ, but only by RPBE's"}, "clean": {"rev-vdW-DF2": -3.92, "r²SCAN+rVV10": -4.48, "optB88-vdW": -3.82, "RPBE": 0.51}}, "rise_of_the_top_from_the_clean_face_eV": {"rev-vdW-DF2": 0.93, "r²SCAN+rVV10": 0.89, "optB88-vdW": 0.85, "RPBE": 1.22, "range": "0.37 eV, 38% of their mean size (0.08 eV without RPBE)", "signs": "agree"}, "entrance": "PET-MAD pressed the molecule through the layer onto the slab and lifted it off in several ways, and DFT relaxed only the highest point of the lowest one or two, with the height of its centre held and springs that keep its bonds from stretching far, which can raise it. A point whose layer then moved by over 0.8 Å is passed over, so the easiest way in may be lower. It lay 2.3 Å from the slab, and at -0.56 eV against the free molecule in rev-vdW-DF2. So no clear barrier over the gas was seen, but the potential may hide one further in.", "rates": {"about": "By transition-state theory, at kT/h over the highest in free energy of the top and the two sides, with no tunnelling, diffusion or count of equivalent paths. Where two fragments meet, a constant is per site, and is to be multiplied by both coverages. The adsorbate's atoms vibrate harmonically on a rigid slab, with imaginary modes and those under 50 cm⁻¹ raised to that, which understates the entropy of what is loosely bound. They leave out the layer's own vibrations and the entropy of its arrangements. The products apart have no energy here, so no rise to them is counted.", "°C": [200, 300, 400], "forward": {"rev-vdW-DF2_zero_point_change_to_the_top_eV": -0.15, "rev-vdW-DF2_prefactor_over_the_top_at_300_°C_per_s": "1.3e+12", "log10_rate_constant_per_s": {"rev-vdW-DF2": [2.0, 3.8, 5.0], "r²SCAN+rVV10": [1.6, 3.5, 4.8], "optB88-vdW": [0.9, 2.9, 4.3], "RPBE": [-0.6, 1.7, 3.3], "range": [2.6, 2.1, 1.7], "range_without_RPBE": [1.1, 0.9, 0.7]}}, "from_the_gas": {"about": "Of an ideal gas that is trapped at every collision, and then either leaves or takes this step, on 15 sites a nm². It assumes a free way to where the path begins, which may be a ready hole in the layer, so the real chance may be orders of magnitude lower.", "collisions_per_site_and_s_at_10_Pa": [4500.0, 4100.0, 3700.0], "log10_chance_per_collision_if_the_way_in_is_free": {"rev-vdW-DF2": [0.0, 0.0, 0.0], "r²SCAN+rVV10": [0.0, 0.0, 0.0], "optB88-vdW": [0.0, 0.0, 0.0], "RPBE": [-29.4, -26.4, -24.2], "range": [29.4, 26.4, 24.2], "range_without_RPBE": [0.0, 0.0, 0.0]}}}, "in_rev-vdW-DF2": {"apart": {"Mo((CH3)3CN)2(N(CH3)2)2*": "Mo to 4 Mo; N to 1 Mo (×4)"}, "along_the_path": {"before": {"eV_against_the_top_on_the_structures_mesh": -0.94, "parting_C16–H18_Å": 1.11, "bonded": "Mo to 4 Mo; N to 1 Mo (×4)"}, "top": {"eV_against_the_top_on_the_structures_mesh": 0.0, "parting_C16–H18_Å": 1.62, "bonded": "Mo to 4 Mo; N to 1 Mo (×4); C to 1 Mo (×2); H to 2 Mo"}, "after": {"eV_against_the_top_on_the_structures_mesh": -0.41, "parting_C16–H18_Å": 2.34, "bonded": "Mo to 4 Mo; N to 1 Mo (×4); C to 1 Mo (×2); H to 3 Mo"}}, "at_the_top": {"bonds_to_the_slab_Å": {"Mo1–Mo(s)": [2.66, 2.68, 2.81, 2.86], "N15–Mo(s)": [1.95], "C16–Mo(s)": [2.44], "H18–Mo(s)": [1.83, 2.17], "N29–Mo(s)": [1.99], "N34–Mo(s)": [2.23], "C35–Mo(s)": [2.67], "N43–Mo(s)": [2.23]}, "own_bonds_Å": {"C2–C6": 1.54, "C6–C7": 1.54, "C6–C11": 1.54, "Mo1–N15": 2.12, "C6–N15": 1.5, "C16–C20": 1.54, "C20–C21": 1.54, "C20–C25": 1.54, "Mo1–N29": 2.03, "C20–N29": 1.49, "Mo1–N34": 2.19, "C30–N34": 1.47, "N34–C35": 1.46, "Mo1–N43": 2.17, "C39–N43": 1.47, "N43–C44": 1.46}, "bader_charge_e": -1.63, "bader_charges_e": {"Mo1": 1.19, "C2": 0.03, "C6": 0.34, "C7": 0.01, "C11": 0.02, "N15": -1.11, "C16": -0.21, "C20": 0.34, "C21": 0.01, "C25": 0.02, "N29": -1.1, "C30": 0.29, "N34": -1.1, "C35": 0.25, "C39": 0.3, "N43": -1.1, "C44": 0.29}, "work_function_eV": {"the_layer_alone": 5.01, "with_it": 3.84}, "wavenumbers_cm-1": "1031i 68 73 81 107 109 113 132 135 149 164 176 184 186 192 200 205 219 227 233 239 243 252 258 265 271 283 291 297 303 320 324 335 350 368 375 389 408 418 424 446 486 489 495 505 512 536 540 555 589 724 767 804 881 885 887 895 903 912 926 932 940 968 995 999 1002 1004 1014 1039 1065 1066 1097 1111 1115 1120 1123 1140 1159 1167 1174 1177 1179 1187 1331 1332 1333 1334 1355 1363 1372 1388 1396 1399 1405 1408 1409 1417 1419 1419 1423 1424 1428 1432 1436 1439 1444 1449 1454 1463 1469 1479 1587 2734 2832 2852 2866 2877 2879 2886 2919 2923 2926 2931 2935 2936 2947 2959 2985 2992 2995 2995 3000 3010 3013 3025 3041 3060 3073 3074 3084 3088", "to_the_nearest_spectators_Å": ["H17–O(l) 2.20", "H24–O(l) 2.20", "H46–O(l) 2.26"], "structure_Å": "Mo1 0.00 0.00 2.05; C2 -2.39 3.24 3.61; H3 -2.91 3.51 4.55; H4 -2.97 3.68 2.78; H5 -1.41 3.72 3.64; C6 -2.36 1.71 3.49; C7 -1.57 1.11 4.67; H8 -1.57 0.01 4.64; H9 -2.00 1.42 5.63; H10 -0.52 1.47 4.66; C11 -3.85 1.30 3.59; H12 -4.02 0.22 3.63; H13 -4.40 1.72 2.73; H14 -4.27 1.74 4.50; N15 -1.72 1.24 2.22; C16 4.02 -1.55 2.57; H17 4.37 -0.52 2.66; H18 4.16 -2.67 1.41; H19 4.75 -2.16 3.12; C20 2.60 -1.75 3.14; C21 2.42 -3.25 3.45; H22 1.54 -3.44 4.07; H23 3.30 -3.60 4.01; H24 2.33 -3.86 2.55; C25 2.43 -1.02 4.49; H26 3.13 -1.43 5.24; H27 1.40 -1.17 4.87; H28 2.62 0.06 4.41; N29 1.62 -1.22 2.15; C30 0.89 2.99 2.74; H31 0.94 2.93 3.84; H32 -0.14 3.22 2.44; H33 1.55 3.83 2.43; N34 1.33 1.74 2.12; C35 2.76 1.63 2.40; H36 3.00 1.69 3.48; H37 3.32 2.49 1.96; H38 3.15 0.67 2.04; C39 -0.72 -2.95 2.81; H40 0.25 -3.21 2.36; H41 -1.40 -3.81 2.72; H42 -0.55 -2.78 3.89; N43 -1.28 -1.75 2.19; C44 -2.65 -1.67 2.71; H45 -2.65 -1.61 3.82; H46 -3.16 -0.79 2.32; H47 -3.22 -2.58 2.45; Mo(s) -1.85 1.27 0.28; Mo(s) -1.06 -1.37 0.00; Mo(s) 0.89 1.39 -0.04; Mo(s) 1.64 -1.29 0.17; Mo(s) 4.40 -1.34 0.17; Mo(s) 5.26 -3.76 -0.11; Mo(s) 3.52 1.35 -0.14; O(l) 5.93 -0.21 1.15; O(l) 2.22 -5.54 1.13; O(l) -5.00 -0.34 1.08"}}, "notes": ["In RPBE the reactant lies above the free molecule at this structure, so barriers and rates from that state mean little there."], "run_times": ["a search for a fragment's layers with the learned potential PET-MAD (137 atoms): 3,365 s on 16 vCPUs (AMD EPYC).", "anneals by molecular dynamics, and relaxations with a learned potential, and not DFT (108 atoms): 168 s on one shared H100.", "relaxations with a learned potential, and not DFT (108 atoms): 2 s on one shared H100.", "rev-vdW-DF2 relaxation of a slab in our DFT code, 4 runs (108 atoms): 84 to 111 s each on 16 vCPUs (AMD EPYC).", "rev-vdW-DF2 single point on a slab in our DFT code, with a search for lower electronic states, 3 runs (108 atoms): 52 to 416 s each on 16 vCPUs (AMD EPYC).", "a search for a fragment's poses with the learned potential PET-MAD (147 atoms): 1,526 s on 16 vCPUs (AMD EPYC).", "a search for a step's saddles with the learned potential PET-MAD, 2 runs (147 to 155 atoms): 1,020 to 1,590 s each on 16 vCPUs (AMD EPYC).", "a search for a fragment's poses among spectators with the learned potential PET-MAD (155 atoms): 2,257 s on 16 vCPUs (AMD EPYC).", "rev-vdW-DF2 search for a saddle and its ends in our DFT code, with the learned potential PET-MAD choosing the steps (155 atoms): 2,439 s on 16 vCPUs (AMD EPYC).", "r²SCAN+rVV10 single point on a slab in our DFT code, with a search for lower electronic states, 2 runs (108 to 155 atoms): 346 to 529 s each on 16 vCPUs (AMD EPYC).", "optB88-vdW single point on a slab in our DFT code, with a search for lower electronic states, 2 runs (108 to 155 atoms): 77 to 171 s each on 16 vCPUs (AMD EPYC).", "RPBE single point on a slab in our DFT code, with a search for lower electronic states, 2 runs (108 to 155 atoms): 122 to 146 s each on 16 vCPUs (AMD EPYC).", "a run of our DFT code that needed more memory (155 atoms): 366 s on 16 vCPUs (AMD EPYC).", "rev-vdW-DF2 single point on a slab in our DFT code, with a search for lower electronic states (155 atoms): 392 s on 32 vCPUs (AMD EPYC).", "rev-vdW-DF2 force constants of an adsorbate by finite differences in our DFT code, 8 runs (155 atoms): 1,489 to 3,509 s each on 16 vCPUs (AMD EPYC, Intel Xeon)."]}